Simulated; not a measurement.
{"series": "On bare β-Ga₂O₃(010), one Ga atom takes one acac after another", "what_changes": "their number", "about": "These values are gathered from the members' own records, and the series may have further members that aren't given here. A pair of members is compared in the methods that have both. The methods disagree on it if two put it in opposite orders, each by more than any stated margin, and it's otherwise too close to tell if one is within that margin. Signs are counted likewise. A percentage is null where the mean size is within the margin. Agreement between methods doesn't show that they're right.", "quantities": [{"quantity": "the energy to take up the last ligand from its acid, in eV", "methods_and_checks": ["A model of a step in thermal atomic layer etching. Materials and reagents are varied systematically, so this pair needn't be a known or workable etch. Each value is the energy of its equation's right side less the left, so a large positive one is a very unfavourable step. What isn't in square brackets is a gas. Each gas is the one written molecule, though some would condense or form dimers, as those of Al and Ga do strongly. Plane-wave PAW DFT, with no zero-point terms. Learned potentials proposed the structures, r²SCAN+rVV10 converged them, and any other method is a single point on those. RPBE has no dispersion term, so can put a state that dispersion binds, as it does a large adsorbed molecule, far too high. This sort missed our check against whether acetylacetone etches oxide powders continuously, a little or not at all, which tests only an order. Over 9 cases, the energy of an atom's whole removal from one flat face in r²SCAN+rVV10 put 7 of 20 like pairs (35%) in the measured order, where the mark was 75% and chance gives 50%. So these energies alone don't tell which oxides an acid etches. No other acid was tested. Split afterwards, 4 of 6 pairs of one valence were right, but only 3 of the other 14. The likely reason is that these energies lack the entropy of the gas that is used up, and so favour a metal that takes more ligands. With two or more ligands on the atom, one search alone can miss a far lower form. "], "members": [{"member": "1", "note": "[surface] + Hacac → [Ga with 1 acac, 1 H]. With 1 acac, 1 of the surface's own O has changed site. That state's energy includes this, on which the methods can differ much. acac is acetylacetonate. The whole face can rebuild to a lower form.", "r²SCAN+rVV10": -3.84, "HSE06-D3(BJ)": -3.82, "rev-vdW-DF2": -3.28, "RPBE": -2.25, "ωB97M-V": -3.91}, {"member": "2", "note": "[Ga with 1 acac, 1 H] + Hacac → [Ga with 2 acac, 2 H]. With 1 acac, 1 of the surface's own O has changed site. That state's energy includes this, on which the methods can differ much. With 2 acac, 1 of the surface's own O has changed site. That state's energy includes this, on which the methods can differ much. With 2 acac, the Ga atom has moved 3.5 Å from its site, and is already partly removed. acac is acetylacetonate. The whole face can rebuild to a lower form. Its own record lists a doubt.", "r²SCAN+rVV10": -2.38, "HSE06-D3(BJ)": -2.23, "rev-vdW-DF2": -2.02, "RPBE": -1.06, "ωB97M-V": -2.42}, {"member": "3", "note": "[Ga with 2 acac, 2 H] + Hacac → [Ga with 3 acac, 3 H]. With 2 acac, 1 of the surface's own O has changed site. That state's energy includes this, on which the methods can differ much. With 2 acac, the Ga atom has moved 3.5 Å from its site, and is already partly removed. With 3 acac, 1 of the surface's own O has changed site. That state's energy includes this, on which the methods can differ much. With 3 acac, the Ga atom has moved 3.5 Å from its site, and is already partly removed. acac is acetylacetonate. The whole face can rebuild to a lower form. Its own record lists a doubt.", "r²SCAN+rVV10": -2.29, "HSE06-D3(BJ)": -2.11, "rev-vdW-DF2": -1.72, "RPBE": 0.51, "ωB97M-V": -2.37}], "agreement": {"margin": 0.03, "all methods but RPBE": {"on_each_member's_sign": {"agree": 3, "disagree": 0}, "on_each_pair's_order": {"agree": 3, "disagree": 0}}, "all methods": {"on_each_member's_sign": {"agree": 2, "disagree": 1}, "on_each_pair's_order": {"agree": 3, "disagree": 0}}, "HSE06-D3(BJ) against r²SCAN+rVV10": {"on_each_member's_sign": {"agree": 3, "disagree": 0}, "on_each_pair's_order": {"agree": 3, "disagree": 0}, "mean_difference": 0.117, "mean_absolute_difference_as_percent_of_the_mean_size": 4.1, "mean_absolute_difference_in_changes_between_members_as_percent_of_their_mean_size": 10.3}, "rev-vdW-DF2 against r²SCAN+rVV10": {"on_each_member's_sign": {"agree": 3, "disagree": 0}, "on_each_pair's_order": {"agree": 3, "disagree": 0}, "mean_difference": 0.497, "mean_absolute_difference_as_percent_of_the_mean_size": 17.5, "mean_absolute_difference_in_changes_between_members_as_percent_of_their_mean_size": 13.5}, "ωB97M-V against r²SCAN+rVV10": {"on_each_member's_sign": {"agree": 3, "disagree": 0}, "on_each_pair's_order": {"agree": 3, "disagree": 0}, "mean_difference": -0.0633, "mean_absolute_difference_as_percent_of_the_mean_size": 2.2, "mean_absolute_difference_in_changes_between_members_as_percent_of_their_mean_size": 2.6}, "RPBE against r²SCAN+rVV10": {"on_each_member's_sign": {"agree": 2, "disagree": 1}, "on_each_pair's_order": {"agree": 3, "disagree": 0}, "mean_difference": 1.9, "mean_absolute_difference_as_percent_of_the_mean_size": 67.1, "mean_absolute_difference_in_changes_between_members_as_percent_of_their_mean_size": 95.5}}}]}